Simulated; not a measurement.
{"material": "amorphous SiO₂/largely crystalline HfO₂ with an oxide layer of 75% Mg and 25% Y", "family": "dipole layers between amorphous silica and largely crystalline hafnia", "design": {"dopant": "Mg", "codopant": "Y", "share": 25}, "added_cations_1e14_per_cm2": {"Mg": 5.44, "Y": 1.81}, "method": "Learned potentials made this structure. NEP89 quenched the two films, and PET-MAD relaxed them, and then, with every mass set to 25 u, melted the middle of the stack at 5000 K, held it at 3200 K for 4.5 ps, cooled it to 1400 K in 9 ps and then to 100 K, and relaxed it. r²SCAN at 500 eV (PAW, Γ point, dipole correction) then relaxed it for up to 12 steps, towards 0.12 eV/Å. Atoms tagged 0 stayed where the potentials put them, and those tagged 2 moved as one body. The undoped stacks' and crystalline oxides' values were calculated beforehand in the DFT code, with the same PAW files. A threshold shift is the vacuum step of a blank, which is the same stack with a layer of HfO₂, less this stack's.", "check_against_measurements": "This method missed its check: for six elements, differences between mean shifts were 0.32 V off, where 0.25 was allowed and predicting no change gives 0.44. That supports a large change's direction, and not its size. The other quantities are unchecked. Measured with Y alone, in other stacks: −0.14 V for 0.1 nm of its oxide, and −0.22 V for 0.7 nm (Zheng et al., IEEE Transactions on Electron Devices, 2022).", "limits": "There is no silicon channel, gate metal or fixed charge, and the layer was put at the interface by hand. The potentials have no explicit long-range electrostatics. PET-MAD's energies favour large dipoles more than r²SCAN's do, so it probably exaggerates differences between layers. The slab's free faces can set its gap. The melt's height is fixed by an assumed volume for each oxide, which the added thickness mostly repeats.", "note": "This is one small glass. Its step scatters from glass to glass by 0.6 to 1.2 V, depending on the layer, so only the mean of many is a prediction. A state's shares are as the DFT code divides it among the atoms, and another division would give other shares.", "zero_of_the_shifts": "The blank only adds HfO₂ to HfO₂, which should shift nothing, yet its vacuum step lies 0.26 ± 0.05 V from that of the stack with no layer, for an unknown cause. So the zero of these shifts is unsure by about that much, and those from the blank were mostly more negative than the measured ones.", "threshold_shift_of_all_cells_V": {"mean": -0.3, "standard_error": 0.068, "cells": 128, "mean_from_the_stack_with_no_layer": -0.035}, "r2SCAN": {"vacuum_step_hafnia_less_silica_eV": -0.765, "slab_gap_eV": 4.323, "highest_filled_state_shares": {"Si": 0.0, "O": 0.95, "Hf": 0.05, "Mg": 0.0, "Y": 0.0}, "lowest_empty_state_shares": {"Si": 0.06, "O": 0.58, "Hf": 0.22, "Mg": 0.1, "Y": 0.05}, "threshold_shift_V": -0.836, "largest_force_left_eV_per_angstrom": 0.186, "dopants": {"Mg": {"effective_coordination_number": 4.64, "oxygen_bond_angstrom": 2.048, "share_of_its_oxygens_on_Si": 0.38, "share_of_its_oxygens_on_Hf": 0.71}, "Y": {"effective_coordination_number": 5.19, "oxygen_bond_angstrom": 2.257, "share_of_its_oxygens_on_Si": 0.44, "share_of_its_oxygens_on_Hf": 0.67}}, "Si_O_Si_bridges": 41, "oxygens_on_one_Si": 14, "O_O_bonds": 0}, "structure_from_the_learned_potentials": {"cell_angstrom": [10.5, 10.5, 28.0], "elements": "Si Si Si Si O Si O O O O O O O O Si O Si O O O O Si Si O Si O Si Si O Si O Si O O Si O O Si Si O Si O O O Si O Si O O O O O O O O Si O O O Si O O O O O O Si O O O Si O O O O Hf Hf Hf O O Hf O Hf O Hf O O Hf O O Hf Hf O O Hf Hf O O Hf Hf O O O O Hf O O Hf O Hf O O Hf O O O O O O O Hf O O O O Hf Hf O O O O O Hf Hf O O O O O O O O Hf Hf O Mg Mg Mg O Mg Y Mg O O O Mg O Y O O O", "tags": "10110101010010101001100110010000001010010001110011011111001011010101111012222222211112211112212111111122111221212121221211121121221112221212222211111111111111111", "positions_angstrom": [[5.5, 10.073, 11.57], [0.029, 0.477, 6.12], [6.148, 4.282, 14.719], [1.413, 1.021, 9.827], [0.359, 4.674, 5.481], [9.362, 2.67, 10.965], [9.82, 3.483, 7.503], [6.652, 3.099, 15.751], [0.684, 6.24, 7.691], [7.051, 9.643, 11.75], [0.181, 1.954, 5.469], [3.672, 9.9, 7.773], [0.19, 7.479, 9.942], [10.15, 7.222, 5.492], [4.517, 3.95, 9.402], [7.643, 7.976, 5.57], [10.368, 6.092, 9.083], [6.54, 6.491, 7.368], [8.519, 3.264, 5.2], [4.944, 10.157, 10.075], [1.291, 8.634, 12.182], [5.299, 6.483, 8.38], [2.772, 0.63, 7.171], [2.1, 4.195, 12.328], [8.434, 10.373, 11.361], [7.267, 3.893, 7.423], [9.726, 9.904, 8.641], [1.92, 4.963, 10.923], [4.418, 3.445, 7.872], [9.18, 8.419, 5.997], [9.658, 9.838, 5.321], [4.358, 3.107, 6.301], [4.987, 6.878, 5.29], [2.139, 1.494, 8.399], [8.319, 6.771, 15.12], [1.559, 10.446, 6.329], [4.713, 9.119, 12.636], [0.732, 6.16, 6.061], [6.57, 6.749, 5.78], [5.131, 7.944, 9.012], [3.713, 6.039, 5.952], [9.44, 8.628, 7.616], [3.912, 6.239, 7.556], [5.067, 2.958, 10.518], [4.07, 9.148, 9.154], [6.37, 3.914, 13.209], [8.556, 4.02, 8.378], [9.779, 0.637, 7.565], [5.226, 1.003, 12.274], [8.618, 7.569, 16.539], [2.232, 6.563, 5.559], [8.229, 1.506, 11.501], [5.396, 5.321, 9.48], [9.612, 9.96, 12.356], [8.397, 3.267, 9.786], [0.429, 9.561, 13.221], [7.074, 5.351, 5.13], [8.817, 5.601, 8.701], [9.602, 3.6, 12.213], [9.993, 3.36, 5.892], [0.51, 4.946, 10.078], [2.476, 0.998, 11.045], [3.708, 4.437, 5.604], [0.644, 10.092, 9.46], [3.584, 1.677, 6.212], [2.317, 6.508, 11.132], [7.146, 3.866, 5.798], [2.972, 4.17, 9.942], [2.726, 8.668, 9.905], [8.609, 10.017, 9.79], [1.582, 7.9, 10.752], [5.812, 2.971, 5.568], [5.568, 3.276, 18.239], [0.687, 6.62, 22.818], [7.691, 6.619, 22.81], [4.19, 0.001, 21.34], [5.939, 2.665, 22.44], [7.69, 0.002, 21.342], [5.94, 4.136, 21.048], [9.442, 6.664, 20.855], [9.439, 2.665, 22.447], [2.454, 0.478, 16.913], [3.935, 9.508, 17.057], [3.436, 2.261, 13.6], [7.746, 1.402, 15.907], [5.941, 6.663, 20.855], [9.44, 4.136, 21.056], [0.94, 4.162, 17.432], [0.42, 7.662, 18.106], [4.024, 5.633, 19.185], [7.556, 9.206, 17.508], [7.69, 5.25, 21.337], [7.686, 3.813, 22.868], [0.684, 5.352, 19.182], [0.69, 5.252, 21.343], [4.236, 4.622, 17.47], [4.182, 0.495, 18.973], [7.642, 0.075, 19.212], [6.003, 9.068, 14.423], [2.222, 1.375, 18.696], [7.154, 0.094, 14.539], [6.197, 0.382, 17.088], [2.436, 1.416, 20.858], [2.439, 9.389, 21.056], [7.434, 4.306, 17.518], [9.405, 2.129, 15.088], [2.426, 5.646, 17.101], [0.688, 0.003, 21.343], [5.942, 1.413, 20.857], [6.085, 1.443, 18.773], [2.436, 6.667, 20.859], [7.488, 5.282, 15.242], [4.19, 5.251, 21.339], [9.452, 4.933, 17.224], [4.191, 6.618, 22.813], [5.862, 8.553, 16.386], [9.439, 9.387, 21.051], [4.19, 3.81, 22.866], [7.372, 7.644, 14.156], [5.94, 9.385, 21.051], [3.402, 0.387, 13.343], [2.75, 3.248, 18.063], [7.668, 7.83, 18.882], [0.689, 1.37, 22.818], [7.82, 5.188, 19.246], [9.362, 6.568, 18.696], [2.44, 2.664, 22.443], [4.138, 8.203, 18.627], [7.688, 9.061, 22.868], [0.686, 9.062, 22.869], [0.422, 2.218, 17.724], [7.941, 2.337, 17.921], [2.413, 7.058, 18.565], [2.438, 7.915, 22.444], [4.19, 9.06, 22.867], [0.69, 3.813, 22.87], [9.045, 0.02, 16.878], [7.69, 1.37, 22.817], [0.712, 0.208, 19.275], [4.189, 1.368, 22.812], [2.44, 4.137, 21.054], [9.439, 1.416, 20.861], [5.94, 7.913, 22.44], [9.439, 7.914, 22.441], [0.16, 1.984, 10.288], [2.863, 3.982, 14.249], [9.453, 1.163, 18.798], [0.496, 7.756, 16.08], [5.955, 5.685, 17.372], [6.402, 2.575, 11.867], [0.488, 0.734, 15.848], [5.746, 6.95, 18.928], [0.101, 9.109, 14.73], [2.459, 8.255, 16.72], [1.228, 3.887, 15.383], [3.357, 2.689, 11.589], [4.601, 4.604, 15.21], [9.871, 4.136, 14.251], [4.165, 10.036, 14.975], [1.377, 0.351, 13.625], [9.815, 6.332, 14.667]]}, "structure_after_r2SCAN": {"cell_angstrom": [10.5, 10.5, 28.0], "elements": "Si Si Si Si O Si O O O O O O O O Si O Si O O O O Si Si O Si O Si Si O Si O Si O O Si O O Si Si O Si O O O Si O Si O O O O O O O O Si O O O Si O O O O O O Si O O O Si O O O O Hf Hf Hf O O Hf O Hf O Hf O O Hf O O Hf Hf O O Hf Hf O O Hf Hf O O O O Hf O O Hf O Hf O O Hf O O O O O O O Hf O O O O Hf Hf O O O O O Hf Hf O O O O O O O O Hf Hf O Mg Mg Mg O Mg Y Mg O O O Mg O Y O O O", "tags": "10110101010010101001100110010000001010010001110011011111001011010101111012222222211112211112212111111122111221212121221211121121221112221212222211111111111111111", "positions_angstrom": [[5.239, 10.148, 11.525], [0.029, 0.477, 6.12], [5.244, 3.873, 14.468], [1.38, 1.027, 9.818], [0.359, 4.674, 5.481], [9.251, 2.537, 10.915], [9.82, 3.483, 7.503], [5.752, 2.608, 15.38], [0.684, 6.24, 7.691], [6.741, 9.56, 11.532], [0.181, 1.954, 5.469], [3.672, 9.9, 7.773], [0.157, 7.431, 9.946], [10.15, 7.222, 5.492], [4.473, 3.988, 9.372], [7.643, 7.976, 5.57], [10.368, 6.054, 9.079], [6.54, 6.491, 7.368], [8.519, 3.264, 5.2], [4.717, 10.248, 10.017], [1.218, 8.665, 12.133], [5.299, 6.483, 8.38], [2.772, 0.63, 7.171], [2.106, 3.912, 12.146], [8.15, 10.194, 11.163], [7.267, 3.893, 7.423], [9.726, 9.904, 8.641], [1.903, 4.863, 10.877], [4.418, 3.445, 7.872], [9.18, 8.419, 5.997], [9.658, 9.838, 5.321], [4.358, 3.107, 6.301], [4.987, 6.878, 5.29], [2.139, 1.494, 8.399], [7.411, 6.319, 14.82], [1.559, 10.446, 6.329], [4.256, 9.151, 12.365], [0.732, 6.16, 6.061], [6.57, 6.749, 5.78], [5.123, 7.951, 9.02], [3.713, 6.039, 5.952], [9.44, 8.628, 7.616], [3.912, 6.239, 7.556], [4.97, 2.887, 10.384], [4.008, 9.109, 9.139], [5.368, 3.642, 12.909], [8.556, 4.02, 8.378], [9.779, 0.637, 7.565], [5.129, 1.061, 12.247], [7.671, 7.129, 16.22], [2.232, 6.563, 5.559], [8.131, 1.333, 11.383], [5.443, 5.31, 9.464], [9.255, 9.496, 12.064], [8.329, 3.198, 9.741], [-0.014, 9.288, 13.057], [7.074, 5.351, 5.13], [8.817, 5.601, 8.701], [9.276, 3.449, 12.202], [9.993, 3.36, 5.892], [0.467, 4.884, 10.06], [2.375, 0.92, 11.089], [3.708, 4.437, 5.604], [0.603, 10.091, 9.493], [3.584, 1.677, 6.212], [2.165, 6.412, 11.31], [7.146, 3.866, 5.798], [2.961, 4.418, 9.748], [2.674, 8.511, 9.852], [8.456, 9.972, 9.605], [1.546, 7.794, 10.759], [5.812, 2.971, 5.568], [4.665, 2.744, 17.901], [-0.263, 6.066, 22.505], [6.741, 6.066, 22.498], [3.24, -0.553, 21.027], [4.989, 2.112, 22.128], [6.74, -0.551, 21.029], [4.99, 3.582, 20.735], [8.492, 6.111, 20.542], [8.489, 2.111, 22.134], [1.546, -0.034, 16.632], [3.007, 8.992, 16.775], [2.952, 1.812, 13.701], [6.806, 0.88, 15.616], [4.991, 6.11, 20.542], [8.49, 3.582, 20.743], [0.068, 3.647, 17.223], [-0.509, 7.117, 17.806], [3.097, 5.119, 18.887], [6.636, 8.707, 17.208], [6.74, 4.697, 21.024], [6.736, 3.259, 22.555], [-0.269, 4.81, 18.894], [-0.26, 4.699, 21.03], [3.332, 4.104, 17.202], [3.249, -0.042, 18.68], [6.689, -0.454, 18.9], [5.069, 8.474, 14.221], [1.298, 0.839, 18.419], [6.308, -0.612, 14.413], [5.232, -0.125, 16.781], [1.486, 0.863, 20.545], [1.489, 8.835, 20.744], [6.531, 3.771, 17.221], [8.436, 1.627, 14.766], [1.514, 5.12, 16.816], [-0.262, -0.551, 21.03], [4.992, 0.859, 20.544], [5.134, 0.913, 18.47], [1.486, 6.113, 20.546], [6.63, 4.8, 14.982], [3.24, 4.698, 21.026], [8.569, 4.382, 16.844], [3.241, 6.064, 22.5], [4.929, 7.991, 16.198], [8.489, 8.834, 20.738], [3.24, 3.257, 22.553], [6.406, 7.057, 13.812], [4.99, 8.831, 20.738], [2.671, 0.062, 13.095], [1.852, 2.72, 17.818], [6.757, 7.312, 18.584], [-0.261, 0.817, 22.505], [6.956, 4.628, 18.93], [8.426, 6.058, 18.407], [1.49, 2.111, 22.13], [3.198, 7.698, 18.378], [6.738, 8.508, 22.555], [-0.264, 8.509, 22.556], [-0.496, 1.712, 17.479], [7.006, 1.795, 17.594], [1.503, 6.548, 18.287], [1.488, 7.362, 22.132], [3.24, 8.506, 22.554], [-0.26, 3.259, 22.558], [8.138, -0.46, 16.598], [6.74, 0.816, 22.504], [-0.224, -0.341, 18.957], [3.239, 0.815, 22.499], [1.49, 3.584, 20.741], [8.489, 0.862, 20.548], [4.99, 7.36, 22.128], [8.489, 7.36, 22.128], [0.115, 1.975, 10.279], [2.039, 3.48, 14.086], [8.517, 0.612, 18.49], [-0.354, 7.29, 15.79], [5.069, 5.16, 17.118], [6.356, 2.513, 11.646], [-0.405, 0.359, 15.61], [4.812, 6.474, 18.622], [-0.45, 8.72, 14.48], [1.556, 7.712, 16.47], [0.361, 3.295, 15.164], [3.685, 2.554, 11.918], [3.729, 4.215, 15.005], [8.957, 3.735, 14.292], [3.208, 9.367, 14.676], [0.668, 0.213, 13.501], [8.934, 5.958, 14.402]]}, "run_times": ["melt and quench of 2 cells with the learned potential PET-MAD, 64 runs (161 atoms): 2,203 to 5,291 s each on 4 vCPUs (AMD EPYC, Intel Xeon).", "r²SCAN relaxation, 128 runs (161 atoms): 107 to 1,640 s each on 16 vCPUs (AMD EPYC, Intel Xeon).", "HSE06 single point, 4 runs (161 atoms): 355 to 599 s each on 16 vCPUs (AMD EPYC)."]}